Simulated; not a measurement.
{"material": "amorphous SiO₂/largely crystalline HfO₂ with an oxide layer of 50% Ag and 50% Lu, at 10.9×10¹⁴ cations/cm²", "family": "thinner and thicker dipole layers between amorphous silica and largely crystalline hafnia", "design": {"dopant": "Lu", "codopant": "Ag", "share": 50, "cations": 12}, "added_cations_1e14_per_cm2": {"Ag": 5.44, "Lu": 5.44}, "method": "Learned potentials made this structure. NEP89 quenched the two films, and PET-MAD relaxed them, and then, with every mass set to 25 u, melted the middle of the stack at 5000 K, held it at 3200 K for 4.5 ps, cooled it to 1400 K in 9 ps and then to 100 K, and relaxed it. r²SCAN at 500 eV (PAW, Γ point, dipole correction) then relaxed it for up to 12 steps, towards 0.12 eV/Å. Atoms tagged 0 stayed where the potentials put them, and those tagged 2 moved as one body. The undoped stacks' and crystalline oxides' values were calculated beforehand in the DFT code, with the same PAW files. A threshold shift is the vacuum step of a blank, which is the same stack with a layer of HfO₂, less this stack's. The blank's layer has as many cations as this one. What HSE06 adds to the blank is taken from a blank with eight. No cell was tested for whether bonds still join the silica to the hafnia.", "check_against_measurements": "At this dose the method failed its check. With La, Al and Y, mean shifts from the blank were 0.37 V off, where predicting no shift gives 0.29, though the three came out in the measured order. From the stack with no layer, which wasn't the check's zero, they were 0.20 V off. The measured values were interpolated or scaled from other doses, and the other elements and quantities are unchecked at this one. No measured shift was compared for Ag. No measured shift was compared for Lu.", "limits": "There is no silicon channel, gate metal or fixed charge, and the layer was put at the interface by hand. The potentials have no explicit long-range electrostatics. PET-MAD's energies favour large dipoles more than r²SCAN's do, so it probably exaggerates differences between layers. The slab's free faces can set its gap. The melt's height is fixed by an assumed volume for each oxide, which the added thickness mostly repeats.", "note": "This is one small glass. Its step scatters from glass to glass by 0.6 to 1.2 V, depending on the layer, so only the mean of many is a prediction. A state's shares are as the DFT code divides it among the atoms, and another division would give other shares.", "zero_of_the_shifts": "The blank only adds HfO₂ to HfO₂, which should shift nothing, yet its vacuum step lies 0.41 ± 0.05 V from that of the stack with no layer, for an unknown cause. So the zero of these shifts is unsure by about that much, and those from the blank were mostly more negative than the measured ones.", "threshold_shift_of_all_cells_V": {"mean": -1.001, "standard_error": 0.092, "cells": 122, "mean_from_the_stack_with_no_layer": -0.573}, "r2SCAN": {"vacuum_step_hafnia_less_silica_eV": -0.624, "slab_gap_eV": 2.252, "highest_filled_state_shares": {"O": 0.42, "Si": 0.0, "Hf": 0.04, "Ag": 0.54, "Lu": 0.0}, "lowest_empty_state_shares": {"O": 0.45, "Si": 0.02, "Hf": 0.04, "Ag": 0.44, "Lu": 0.04}, "threshold_shift_V": -1.359, "largest_force_left_eV_per_angstrom": 0.748, "dopants": {"Ag": {"effective_coordination_number": 2.79, "oxygen_bond_angstrom": 2.233, "share_of_its_oxygens_on_Si": 0.33, "share_of_its_oxygens_on_Hf": 0.67}, "Lu": {"effective_coordination_number": 5.42, "oxygen_bond_angstrom": 2.202, "share_of_its_oxygens_on_Si": 0.58, "share_of_its_oxygens_on_Hf": 0.38}}, "Si_O_Si_bridges": 40, "oxygens_on_one_Si": 16, "O_O_bonds": 0}, "structure_from_the_learned_potentials": {"cell_angstrom": [10.5, 10.5, 30.0], "elements": "O Si O O O O O O O O O O O Si Si Si O O Si Si O O O O Si Si O Si Si O Si O Si O O O O Si O Si Si O O O Si O O O O O Si O O O O O O O Si O Si O Si O O Si Si Si Si O O O Hf O O Hf Hf O O O O O O O O O O O O Hf O O O Hf O Hf O O O O O O Hf O Hf O O Hf Hf Hf O O Hf O O O Hf Hf O O O O Hf O Hf Hf O Hf O Hf O Hf O O Hf Hf O O O Hf O O O Hf Ag O O Ag Lu Ag Lu O O O O Lu O Lu O Ag O Lu O Ag O Ag O Lu", "tags": "011001110001000011001101111100011001001110000010100101100001111000110011111211222221112122211112112122211122112122221122112121221122211222111212111111111111111111111111", "positions_angstrom": [[9.02, 7.674, 6.273], [9.591, 7.671, 11.453], [8.714, 8.36, 18.835], [6.569, 7.898, 8.883], [5.704, 0.952, 7.925], [3.166, 7.83, 16.43], [2.592, 10.445, 16.153], [2.403, 1.567, 10.235], [7.184, 9.766, 6.335], [5.627, 4.313, 5.707], [6.888, 3.154, 7.592], [2.341, 3.316, 12.458], [9.786, 10.264, 6.233], [10.114, 6.482, 6.611], [3.222, 9.884, 6.553], [6.782, 3.162, 5.964], [10.196, 8.304, 12.777], [4.998, 8.794, 11.505], [4.653, 4.762, 6.973], [9.652, 3.538, 6.248], [5.444, 6.236, 10.482], [0.469, 7.359, 10.574], [3.261, 10.345, 8.105], [5.92, 2.395, 9.995], [4.672, 7.244, 11.516], [1.922, 7.808, 9.955], [1.933, 9.432, 9.979], [2.451, 8.97, 15.556], [9.175, 4.836, 8.87], [6.327, 1.685, 5.473], [5.993, 0.391, 6.401], [6.844, 10.37, 10.001], [9.299, 2.062, 12.27], [0.166, 2.249, 6.106], [3.303, 5.57, 6.548], [8.907, 6.229, 11.811], [5.41, 5.811, 7.939], [2.508, 6.942, 6.965], [2.694, 5.765, 13.872], [1.834, 4.424, 13.573], [7.587, 9.034, 9.504], [2.224, 7.022, 8.558], [3.272, 8.268, 6.473], [9.987, 6.098, 8.203], [8.67, 9.215, 6.764], [1.891, 0.118, 5.932], [8.422, 8.508, 10.782], [4.352, 3.371, 7.809], [6.081, 1.092, 12.332], [10.084, 5.055, 5.801], [0.534, 0.724, 6.635], [9.913, 4.421, 10.267], [1.067, 7.062, 6.254], [9.099, 3.648, 12.628], [4.983, 6.606, 12.954], [8.748, 9.251, 8.385], [8.274, 3.358, 5.392], [9.363, 3.619, 7.831], [5.638, 2.512, 8.398], [2.683, 0.693, 12.687], [6.749, 1.241, 10.87], [2.95, 7.246, 11.169], [9.767, 4.872, 11.823], [4.597, 10.316, 5.833], [0.81, 0.624, 8.265], [6.348, 6.304, 9.139], [1.97, 1.82, 11.841], [6.014, 9.57, 16.213], [2.168, 0.381, 9.155], [7.698, 5.417, 9.134], [8.302, 1.716, 11.058], [5.08, 10.055, 17.463], [5.436, 9.345, 20.376], [4.284, 0.488, 19.875], [5.629, 3.125, 14.822], [1.958, 0.558, 24.175], [1.829, 9.618, 20.404], [8.458, 5.463, 18.52], [3.706, 6.956, 24.607], [3.706, 9.764, 24.548], [7.205, 9.765, 24.556], [7.208, 1.707, 24.606], [3.707, 4.514, 24.553], [7.397, 10.466, 16.478], [3.668, 8.701, 21.04], [3.483, 5.893, 20.398], [8.947, 4.561, 22.599], [0.535, 2.635, 17.215], [8.956, 7.282, 22.792], [8.956, 0.56, 24.178], [5.455, 9.809, 22.594], [7.602, 2.655, 16.491], [2.148, 8.378, 18.924], [5.613, 1.944, 20.4], [0.154, 8.554, 20.939], [1.957, 5.808, 24.18], [5.459, 7.861, 19.075], [4.171, 3.3, 20.865], [8.946, 9.809, 22.594], [7.064, 0.43, 19.994], [7.205, 4.516, 24.561], [5.456, 4.56, 22.599], [5.458, 0.559, 24.179], [3.666, 2.567, 17.087], [2.148, 3.93, 17.068], [8.892, 2.796, 19.117], [3.707, 1.704, 24.606], [0.208, 3.145, 23.08], [7.31, 6.978, 19.112], [0.325, 1.949, 19.297], [1.954, 4.556, 22.597], [5.531, 10.331, 14.818], [3.709, 8.394, 23.077], [1.958, 2.03, 22.788], [5.457, 7.281, 22.794], [1.954, 9.805, 22.593], [1.697, 4.817, 20.345], [5.276, 5.059, 20.575], [0.205, 9.764, 24.545], [0.208, 6.956, 24.606], [1.846, 0.54, 18.881], [0.168, 3.304, 20.944], [0.208, 8.393, 23.076], [7.256, 8.541, 20.945], [7.207, 3.15, 23.083], [9.037, 9.728, 20.353], [7.208, 6.958, 24.608], [3.708, 3.145, 23.079], [7.012, 3.32, 20.972], [7.749, 1.402, 18.042], [0.209, 1.705, 24.605], [8.956, 5.811, 24.183], [5.459, 2.032, 22.794], [1.448, 3.827, 15.011], [3.494, 0.721, 17.782], [5.458, 5.81, 24.184], [8.957, 2.033, 22.792], [0.206, 4.515, 24.551], [9.448, 0.363, 18.502], [8.851, 4.5, 20.356], [1.969, 3.245, 19.133], [1.957, 7.279, 22.79], [10.467, 5.724, 20.337], [7.206, 8.399, 23.08], [10.222, 2.003, 15.362], [8.869, 1.324, 13.662], [3.908, 5.2, 16.507], [10.03, 10.021, 14.208], [4.439, 6.764, 15.077], [10.249, 9.513, 16.946], [4.492, 10.216, 12.945], [0.33, 1.728, 11.891], [5.648, 5.266, 18.628], [5.917, 2.314, 18.508], [0.622, 5.244, 12.693], [5.524, 3.76, 16.9], [7.219, 5.888, 20.766], [3.55, 6.891, 18.342], [0.918, 8.536, 15.192], [9.406, 4.241, 17.007], [0.138, 0.525, 20.724], [1.62, 7.454, 13.134], [6.025, 7.974, 16.012], [0.173, 7.233, 18.507], [3.207, 8.65, 14.075], [5.408, 4.548, 13.357], [1.809, 5.546, 18.236], [6.911, 1.53, 14.69]]}, "structure_after_r2SCAN": {"cell_angstrom": [10.5, 10.5, 30.0], "elements": "O Si O O O O O O O O O O O Si Si Si O O Si Si O O O O Si Si O Si Si O Si O Si O O O O Si O Si Si O O O Si O O O O O Si O O O O O O O Si O Si O Si O O Si Si Si Si O O O Hf O O Hf Hf O O O O O O O O O O O O Hf O O O Hf O Hf O O O O O O Hf O Hf O O Hf Hf Hf O O Hf O O O Hf Hf O O O O Hf O Hf Hf O Hf O Hf O Hf O O Hf Hf O O O Hf O O O Hf Ag O O Ag Lu Ag Lu O O O O Lu O Lu O Ag O Lu O Ag O Ag O Lu", "tags": "011001110001000011001101111100011001001110000010100101100001111000110011111211222221112122211112112122211122112122221122112121221122211222111212111111111111111111111111", "positions_angstrom": [[9.02, 7.674, 6.273], [9.577, 7.627, 11.512], [8.756, 7.5, 18.593], [6.569, 7.898, 8.883], [5.704, 0.952, 7.925], [3.46, 7.396, 16.342], [2.932, 9.986, 16.057], [2.494, 1.556, 10.192], [7.184, 9.766, 6.335], [5.627, 4.313, 5.707], [6.888, 3.154, 7.592], [2.416, 3.232, 12.36], [9.786, 10.264, 6.233], [10.114, 6.482, 6.611], [3.222, 9.884, 6.553], [6.782, 3.162, 5.964], [10.153, 8.239, 12.866], [5.041, 8.651, 11.465], [4.653, 4.762, 6.973], [9.652, 3.538, 6.248], [5.426, 6.139, 10.429], [0.478, 7.362, 10.644], [3.261, 10.345, 8.105], [5.918, 2.381, 9.99], [4.654, 7.117, 11.481], [1.917, 7.792, 9.968], [1.928, 9.418, 9.966], [2.696, 8.522, 15.486], [9.175, 4.836, 8.87], [6.327, 1.685, 5.473], [5.993, 0.391, 6.401], [6.818, 10.324, 9.953], [9.342, 1.937, 12.142], [0.166, 2.249, 6.106], [3.303, 5.57, 6.548], [8.913, 6.158, 11.828], [5.41, 5.811, 7.939], [2.508, 6.942, 6.965], [2.675, 5.556, 13.855], [1.822, 4.242, 13.505], [7.601, 9.002, 9.512], [2.224, 7.022, 8.558], [3.272, 8.268, 6.473], [9.987, 6.098, 8.203], [8.67, 9.215, 6.764], [1.891, 0.118, 5.932], [8.429, 8.458, 10.79], [4.352, 3.371, 7.809], [6.078, 0.986, 12.257], [10.084, 5.055, 5.801], [0.534, 0.724, 6.635], [9.916, 4.395, 10.245], [1.067, 7.062, 6.254], [9.068, 3.514, 12.559], [4.961, 6.339, 12.833], [8.748, 9.251, 8.385], [8.274, 3.358, 5.392], [9.363, 3.619, 7.831], [5.638, 2.512, 8.398], [2.665, 0.587, 12.632], [6.754, 1.194, 10.811], [2.953, 7.178, 11.133], [9.74, 4.775, 11.815], [4.597, 10.316, 5.833], [0.81, 0.624, 8.265], [6.348, 6.304, 9.139], [2.014, 1.75, 11.78], [6.219, 9.166, 15.866], [2.168, 0.381, 9.155], [7.698, 5.417, 9.134], [8.313, 1.661, 10.927], [5.561, 9.779, 17.25], [5.478, 8.458, 20.143], [4.308, -0.408, 19.704], [5.947, 3.058, 14.612], [2.001, -0.357, 23.925], [1.888, 8.776, 20.124], [8.517, 4.628, 18.339], [3.75, 6.042, 24.357], [3.75, 8.849, 24.298], [7.249, 8.851, 24.305], [7.252, 0.792, 24.356], [3.751, 3.599, 24.303], [7.77, 9.776, 16.043], [3.716, 7.762, 20.759], [3.591, 4.962, 20.148], [8.991, 3.646, 22.349], [0.608, 1.848, 16.916], [9.0, 6.367, 22.542], [9.0, -0.355, 23.928], [5.499, 8.894, 22.344], [7.435, 1.921, 16.431], [2.057, 7.533, 18.663], [5.639, 1.02, 20.288], [0.2, 7.692, 20.698], [2.001, 4.894, 23.93], [5.538, 7.162, 18.677], [4.15, 2.365, 20.681], [8.99, 8.895, 22.344], [7.068, -0.436, 19.781], [7.249, 3.602, 24.311], [5.5, 3.646, 22.348], [5.502, -0.356, 23.929], [3.742, 2.003, 16.754], [2.152, 3.244, 16.813], [8.893, 1.934, 18.844], [3.751, 0.79, 24.355], [0.252, 2.23, 22.83], [7.328, 6.134, 18.95], [0.373, 1.087, 18.989], [1.998, 3.641, 22.347], [5.664, 10.135, 14.649], [3.753, 7.48, 22.827], [2.002, 1.115, 22.538], [5.501, 6.367, 22.544], [1.998, 8.89, 22.342], [1.767, 3.917, 20.128], [5.354, 4.077, 20.319], [0.249, 8.849, 24.295], [0.252, 6.042, 24.355], [1.987, -0.242, 18.621], [0.228, 2.379, 20.665], [0.251, 7.479, 22.826], [7.29, 7.623, 20.687], [7.251, 2.235, 22.832], [9.11, 8.841, 20.098], [7.252, 6.043, 24.358], [3.752, 2.231, 22.829], [7.055, 2.407, 20.738], [7.66, 0.533, 17.854], [0.253, 0.79, 24.354], [9.0, 4.896, 23.933], [5.503, 1.117, 22.544], [1.395, 3.492, 14.854], [3.736, 0.251, 17.701], [5.502, 4.895, 23.933], [9.001, 1.119, 22.541], [0.25, 3.6, 24.301], [9.409, -0.443, 18.272], [8.912, 3.614, 20.112], [2.051, 2.4, 18.842], [2.001, 6.364, 22.54], [10.533, 4.816, 20.165], [7.25, 7.484, 22.83], [10.31, 1.207, 15.104], [8.957, 1.05, 13.427], [3.945, 4.666, 16.365], [9.108, 9.029, 14.595], [4.552, 6.244, 14.931], [10.591, 8.704, 16.979], [4.457, 10.042, 12.895], [0.377, 1.721, 11.714], [5.772, 4.576, 18.412], [5.737, 1.622, 18.436], [0.608, 5.09, 12.665], [5.555, 3.184, 16.736], [7.236, 4.973, 20.571], [3.559, 6.112, 18.15], [1.169, 8.071, 15.149], [9.327, 3.417, 16.681], [0.208, -0.356, 20.41], [1.601, 7.281, 13.139], [6.137, 7.617, 15.529], [0.075, 6.202, 18.106], [3.352, 8.356, 13.953], [5.584, 4.245, 12.946], [1.83, 4.754, 18.07], [7.016, 1.31, 14.389]]}, "run_times": ["melt and quench of 2 cells with the learned potential PET-MAD, 64 runs (168 atoms): 2,308 to 5,326 s each on 4 vCPUs (AMD EPYC, Intel Xeon).", "r²SCAN relaxation, 125 runs (168 atoms): 147 to 1,434 s each on 16 vCPUs (AMD EPYC, Intel Xeon).", "HSE06 single point, 4 runs (168 atoms): 546 to 1,213 s each on 16 vCPUs (AMD EPYC, Intel Xeon)."]}